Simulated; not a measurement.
{"formula": "C10S2Cl6", "space_group": "Pc", "property": "Bader charges", "method": {"name": "r²SCAN+rVV10, with Bader's analysis of the density", "program": "our DFT code", "known_error": "In our tests on over 100 crystals, our DFT code's and VASP's mean charges of an element differed by 0.01 e in the median, and by about 0.3 e at most, in perchlorates, where our DFT code's match a calculation with all the electrons."}, "notes": ["Sites are numbered by element in the order of the structure's list, and are given only where an element's atoms differ by 0.05 e or more.", "A Bader charge is not an oxidation state: in a salt it's usually smaller, and in an alloy it also counts how the atoms share the space.", "Our own script averages the atoms' charges, and gives any maximum of the density on a bond between two like atoms of a non-metal or metalloid to those atoms.", "The remaining notes are on the crystal's structure and ground state.", "In a crystal of molecules, the gap in r²SCAN+rVV10 was typically 35 to 45% narrower than by G₀W₀ in our tests."], "values": {"mean_charges_e": {"C": 0.07, "S": 0.18, "Cl": -0.18}, "charges_of_unlike_sites_e": {"C1": 0.15, "C2": 0.14, "C3": 0.15, "C4": 0.15, "C5": -0.14, "C6": 0.15, "C7": 0.05, "C8": 0.15, "C9": -0.14, "C10": 0.07}, "mean_basin_volumes_Å3": {"C": 8.8, "S": 24.4, "Cl": 27.6}}, "structure": {"cell": {"a": 10.621, "b": 3.775, "c": 17.59, "beta": 120.99}, "sites": [["C", "2a", 0, 0.0169, 0], ["C", "2a", 0.037, 0.2738, 0.1379], ["C", "2a", 0.0927, 0.1359, 0.0875], ["C", "2a", 0.567, 0.3138, 0.0103], ["C", "2a", 0.6369, 0.1858, 0.9682], ["C", "2a", 0.6526, 0.4498, 0.0967], ["C", "2a", 0.7913, 0.1795, 0.0123], ["C", "2a", 0.8056, 0.4559, 0.1408], ["C", "2a", 0.8503, 0.0351, 0.9635], ["C", "2a", 0.882, 0.3095, 0.1009], ["S", "2a", 0.5399, 0.0256, 0.8602], ["S", "2a", 0.7275, 0.1189, 0.3573], ["Cl", "2a", 0.067, 0.1539, 0.4374], ["Cl", "2a", 0.1648, 0.3868, 0.2454], ["Cl", "2a", 0.2779, 0.1071, 0.1301], ["Cl", "2a", 0.379, 0.2995, 0.9557], ["Cl", "2a", 0.5621, 0.388, 0.6466], ["Cl", "2a", 0.8936, 0.3456, 0.7434]], "relaxed_in": "r²SCAN+rVV10", "starting_structure": "a calculated one from the Materials Cloud three-dimensional crystals database, as copied in the data set Massive Atomic Diversity"}, "ground_state": {"method": "r²SCAN+rVV10", "program": "our DFT code", "energy_above_hull_meV_per_atom": 144, "magnetic_order": "none"}, "run_times": {"this_property": ["Our DFT code, r²SCAN+rVV10 single point with Bader charges (36 atoms, 60 k-points): 81 s on 16 vCPUs (Intel Xeon)."]}}